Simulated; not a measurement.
{"formula": "SrWO4", "space_group": "P4/nbm", "property": "point defect", "of": {"defect": "interstitial O"}, "method": {"name": "r²SCAN supercell at one k-point, searched from several starting structures in PBEsol, corrected for its size, and set against HSE06's band edges", "program": "VASP 6.6.1, with our DFT code for the band edges and the permittivity, and pydefect 0.10.1 for the correction"}, "notes": ["Charges from +2 to −2 were calculated, in a supercell of 48 atoms whose images lie 9.7 Å apart. There, at one mean-value k-point, away from Γ, VASP relaxed 20 defect structures with PBEsol, and then, with r²SCAN, the best at each charge that the defect held. A relaxation stops, often at its first step in the second functional, once it is predicted to gain under 4 meV more in the first or 8 meV in the second, and that gain is counted. One that runs out of steps may have up to 50 meV left. The size correction (after Kumagai and Oba) uses a static permittivity of 8.8 to 9.4 by axis.", "The remaining notes are on the crystal's structure and ground state.", "In a wide-gap oxide of Ti, V, Nb, Ta, Mo or W, the gap in r²SCAN is typically 0 to 15% below the measured edge of absorption, by our tests."], "caution": "Some of these results are doubtful; see the notes after them.", "values": {"host_band_gap_eV": 5.34, "stable_charges": [2, 1, 0, -2], "further_charges_may_be_stable": true, "transition_levels": [{"charges": "+2/+1", "above_valence_band_eV": 0.41, "below_conduction_band_eV": 4.93}, {"charges": "+1/0", "above_valence_band_eV": 1.28, "below_conduction_band_eV": 4.06}, {"charges": "0/-2", "above_valence_band_eV": 2.7, "below_conduction_band_eV": 2.64}], "formation_energy_with_fermi_level_at_valence_band_top_eV": {"+2": 1.08, "+1": 1.49, "0": 2.77, "-1": 5.51, "-2": 8.17}, "formation_energy_with_fermi_level_in_mid_gap_eV": 2.77, "growth_for_these_energies": {"favours_the_defect": "most", "chemical_potentials_from_elements_at_0_K_eV": {"O": -1.1}, "in_equilibrium_with": ["O₂ gas at 1000 K and 1 bar"]}, "opposite_growth": {"chemical_potentials_from_elements_at_0_K_eV": {"O": -3.44}, "in_equilibrium_with": ["elemental W", "solid Sr₇W₄O₁₉ from the Materials Project"], "adds_to_formation_energy_eV": 2.34}, "unpaired_electrons": {"+2": 0, "+1": 1, "0": 0, "-2": 0}, "capture_of_a_carrier": {"charge_before": -1, "captures": "electron", "zero_phonon_line_eV": 2.68, "relaxation_energy_eV": 1.59, "mean_phonon_energy_meV": 59, "huang_rhys_factor": 26.9, "classical_barrier_to_nonradiative_capture_eV": 0.19, "emission_peak_if_radiative_eV": 1.09, "emission_width_at_300_K_eV": 0.8}}, "structure": {"origin_choice": 2, "cell": {"a": 5.864, "c": 5.079}, "sites": [["Sr", "2a", 0.25, 0.25, 0], ["W", "2d", 0.75, 0.25, 0.5], ["O", "8m", 0.0825, 0.9175, 0.2777]], "relaxed_in": "r²SCAN", "starting_structure": "a guess, made by putting other elements into another crystal's structure, and relaxing or resizing it with learned potentials"}, "ground_state": {"method": "r²SCAN", "program": "our DFT code", "energy_above_hull_meV_per_atom": 46, "magnetic_order": "none"}, "notes_on_the_results": {"notes": ["Aligned by the mean electrostatic potential, HSE06's valence-band top lies 0.72 eV below r²SCAN's, and its conduction-band bottom 0.39 eV above r²SCAN's, whose gap is 4.22 eV with the supercell's settings. These values leave out spin–orbit coupling, which narrows the ground state's gap by 0.03 eV. Unless it is said below, a deep level stays put while those edges move, so its depth changes by that edge's shift.", "The level (0/−2) takes more than one electron at once, but there the charge −1 lies 0.04 eV higher, so near that a negative U isn't shown.", "At a charge of −2, it has 2 W at 2.05 to 2.08 Å, 2 O at 2.45 Å and 2 Sr at 2.59 Å, and 2 O atoms have moved 0.7 to 0.8 Å away from it. At a charge of 0, it has 1 O at 1.50 Å, and one O atom has moved 0.8 Å away from it. At a charge of +1, with one unpaired electron and 86% of the atoms' spin on two O, it has 1 O at 1.36 Å, and one O atom has moved 0.9 Å off its site. At a charge of +2, it has 2 O at 1.46 Å.", "From its element at 0 K, whatever else that would form, it costs 1.10 eV less.", "At a charge of −1 the defect can capture an electron from the conduction-band bottom, which frees 2.68 eV. The atoms then move, by 4.7 amu^½ Å in mass-weighted distance, and give 1.59 eV to phonons, so the emission peaks at 1.09 eV. Of that relaxation, 0.45 eV is the correction for the cell's size, mostly for the ions' polarisation beyond it. The motion and its forces are only those within the cell. By the forces that set off that motion, the phonons' mean energy is 59 meV, and so the Huang–Rhys factor is 27. That makes the band 0.72 eV wide at half its height in the cold, and 0.80 eV at 300 K. The two states' parabolas cross 0.19 eV up, which is the classical barrier to capture without light. Any error in HSE06's gap passes into these energies. This capture is at the level (−1/−2), 2.66 eV above the valence-band top and 2.68 eV below the conduction-band bottom. That isn't among the levels above, since the state at a charge of −1 misses being stable by 0.04 eV where it comes nearest. In that state, with one unpaired electron and 86% of the atoms' spin on two O, it has 2 W at 2.01 to 2.20 Å, 2 O at 2.10 to 2.45 Å and 1 Sr at 2.55 Å. Stiff modes rule the phonons' mean energy, so the Huang–Rhys factor is a lower bound. The electron is taken from its band's edge, though by this method it first traps itself in this crystal, by 0.61 eV, which would lower the zero-phonon line by as much. In our tests in GaN, this method's emission peaks were 0.15 to 0.9 eV too low.", "O₂ is taken as no richer than at 1000 K and 1 bar, and all else is at 0 K. With the Fermi level less than 1.25 eV below the conduction-band bottom its energy is below zero, so it would form until it had pushed the Fermi level back.", "The level (+2/+1) lies inside r²SCAN's own valence band, and would leave the gap if it moved with that edge to HSE06's. By this method, the last hole at a charge of +2 is bound hardly more deeply, if at all, than one that traps itself in the perfect crystal, which gains 0.80 eV with its self-interaction avoided. So it may belong or pass to the host, and that charge may not be stable. Each charge's spin was chosen at a k-point that splits degenerate levels, and in PBEsol unless another came close there, so a higher one may be the true one. Only its likeliest places were calculated, so a lower one may have been missed. Only the nearest neighbours are listed, so longer bonds may be left out. In such a compound of W, HSE06's gap may be too wide as well as too narrow, and the levels' depths err with it. The edges' error also passes into the formation energies of charged states, and of those with a shallow or localised carrier.", "The remaining notes are on the crystal's structure and ground state.", "The crystal's relaxation began in space group P2/c with 12 atoms in the primitive cell, and ended within 0.03 Å of the higher symmetry of space group P4/nbm.", "The crystal lies 46 meV per atom above another structure of this formula, one from the Materials Project in space group I4_1/a."], "on_the_method": {"known_error": "This sort of defect wasn't checked systematically, but donors' levels deeper than 0.1 eV were 0.4 eV from measured ones on average, and anion vacancies' 0.6 eV; formation energies were 0.5 eV off for Schottky and Frenkel pairs, nearly all in halides, and a like calculation of neutral oxygen vacancies was 0.8 eV off."}}, "run_times": {"this_property": ["Our DFT code, r²SCAN single point (12 atoms, 48 k-points): 6 s on 4 vCPUs (AMD EPYC).", "Our DFT code, HSE06 single point with band energies (12 atoms, 36 k-points, bands at 1 k-point): 20 s on 16 vCPUs (AMD EPYC).", "Our DFT code, r²SCAN single point with band energies (12 atoms, 108 k-points, bands at 4 k-points): 7 s on 4 vCPUs (AMD EPYC).", "Our DFT code, r²SCAN DFPT Γ-point phonons, permittivity and Born charges with their ground state (12 atoms, 48 k-points, further k-points of its own for the field's response): 15 s on 16 vCPUs (AMD EPYC).", "pydefect, finite-size charge corrections, 19 runs: 2 to 3 s each on 4 vCPUs (AMD EPYC), summing to 48 s.", "Its runs, timed or not, include those on the perfect crystal, and any on an element, but not those behind its hull of competing phases."]}}